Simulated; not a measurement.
{"formula": "Rb3Zn2NiF9", "space_group": "P-3m1", "property": "electric field gradients and quadrupole couplings", "method": {"name": "r²SCAN+U (U = 2.4 eV on Ni)", "program": "our DFT code", "known_error": "In our tests on 74 crystals, none a known magnet or with a U, 83 quadrupole couplings lay typically 10% from the measured ones, but small ones can be far off, and in four salts with nearly degenerate d orbitals Fe's Mössbauer splittings were mostly 1.6 to 3 times too large."}, "notes": ["The gradients are for atoms at rest. Vzz is the tensor's principal value of largest size. A coupling is the size of eQVzz/h, for the isotope's tabulated quadrupole moment Q (Stone, IAEA, INDC(NDS)-0833, 2021). A site's number counts its element's sites in the structure's order.", "The gradient at Ni is less sure than the known error says. In our repeats of gradients over 0.3 × 10²¹ V/m² that passed our other checks, our DFT code's and VASP's sizes differed by over a quarter at 17 of 48 sites of Ni and 12 of 44 of Ir, against 4% of all others.", "The gradients are those of the magnetic state, whose order, uneven filling of the orbitals or slight distortion can give a site a gradient or an asymmetry that the structure's symmetry forbids. Where it makes a site's atoms differ, the largest is given. An NQR line leaves out the hyperfine field of that order, which would split it.", "The remaining notes are on the crystal's structure and ground state.", "In our tests on five chlorides and bromides, the gap in r²SCAN with a U was up to 1.5 eV too narrow. We have tested no fluoride, whose gap may be several eV too narrow.", "r²SCAN+U can choose the wrong magnetic order, or give one to a crystal that really has none."], "values": {"sites": {"Rb1": {"Vzz_1e21_V_per_m2": -0.117, "asymmetry": 0.0, "isotope": "87Rb", "quadrupole_coupling_size_MHz": 0.377, "highest_NQR_line_MHz": 0.189}, "Rb2": {"Vzz_1e21_V_per_m2": 0.06, "asymmetry": 0.01, "isotope": "87Rb", "quadrupole_coupling_size_MHz": 0.192, "highest_NQR_line_MHz": 0.096}, "Zn": {"Vzz_1e21_V_per_m2": -0.017, "asymmetry": 0.47, "Vzz_axis": "along c", "isotope": "67Zn", "quadrupole_coupling_size_MHz": 0.051, "highest_NQR_line_MHz": 0.015}, "Ni": {"Vzz_1e21_V_per_m2": 0.009, "asymmetry": 0.31, "isotope": "61Ni", "quadrupole_coupling_size_MHz": 0.037, "highest_NQR_line_MHz": 0.019}, "F1": {"Vzz_1e21_V_per_m2": 10.2, "asymmetry": 0.0}, "F2": {"Vzz_1e21_V_per_m2": 10.7, "asymmetry": 0.0}}}, "structure": {"cell": {"a": 5.792, "c": 7.094}, "sites": [["Rb", "1a", 0, 0, 0], ["Rb", "2d", "1/3", "2/3", 0.3339], ["Zn", "2d", "1/3", "2/3", 0.8324], ["Ni", "1b", 0, 0, 0.5], ["F", "3e", 0.5, 0, 0], ["F", "6i", 0.1659, 0.8341, 0.6656]], "relaxed_in": "r²SCAN+U (U = 2.4 eV on Ni)", "starting_structure": "a calculated one from the Alexandria database"}, "ground_state": {"method": "r²SCAN+U", "program": "our DFT code", "energy_above_hull_meV_per_atom": 2, "magnetic_order": "antiferromagnetic"}, "run_times": {"this_property": ["Our DFT code, r²SCAN+U single point with electric field gradients (30 atoms, 144 k-points, spin-polarised): 36 s on 16 vCPUs (AMD EPYC)."]}}